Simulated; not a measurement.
{"what": "the Ga 2p, Al 2p and N 1s XPS lines at a defect", "defect": "a vacancy of N", "place": "3.3 Å into the Al₀.₂₅Ga₀.₇₅N from interface 2, the N face, (000-1), of Al₀.₂₅Ga₀.₇₅N under Si₃N₄", "stack": "Si₃N₄ on the polar faces of Al₀.₂₅Ga₀.₇₅N", "series": ["XPS lines: the N vacancy in a stack of Si₃N₄ on the polar faces of Al₀.₂₅Ga₀.₇₅N, by its depth at interface 2, the N face, (000-1), of Al₀.₂₅Ga₀.₇₅N under Si₃N₄"], "model": "The clean cell has 292 atoms and is 11.5 × 11.5 Å in the plane. It repeats 12 Å of Al₀.₂₅Ga₀.₇₅N and 11 Å of amorphous Si₃N₄, with no vacuum. In the plane the Al₀.₂₅Ga₀.₇₅N has r²SCAN's lattice constant of GaN (a = 3.184 Å). About a quarter of each plane's cations are Al, at random, but its band edges are an ordered alloy's. The film is one small network of about 3.0 g/cm³, which stands in for the glass. 10% of its atoms are H, which its band edges and permittivity leave out. Interface 1 has ten Ga–N and three Al–N bonds to the film. Interface 2 has seven N–Si bonds to the film, with three threefold N atoms left unbonded to it. Both faces' bonding was chosen by counting electrons, to fill every bond and to offset the crystal's polarisation. In r²SCAN the highest filled level, which lies mostly on N in the film, is 0.5 eV over the channel's valence edge. The cell has one twofold N atom, five fourfold N atoms and one fivefold Si atom. The cell has the bonds of a model of Si₃N₄ on the polar faces of GaN. That is one of 48 networks that were annealed by switching bonds under a model of springs, with 21 H atoms on chosen sorts of site. The learned potential PET-MAD relaxed the lowest, and r²SCAN chose among eight for a low energy, a clean gap, a small field in the channel and a usual density. The cell was aged until 47 anneals and pushes with PET-MAD proposed nothing that r²SCAN put 0.01 eV lower. r²SCAN then relaxed its atoms and its period. A real interface has many local structures, and this is only one.", "method": "XPS binding energies by ΔSCF in VASP 6.6.1, with plane waves to 420 eV and PAW potentials, in the screened hybrid HSE06, the meta-GGA r²SCAN and the GGA PBEsol, each self-consistent. A binding energy is the total energy with one core electron taken from one atom, less the ground state's, with the atoms held. The valence electrons relax about the hole. The hole is spherical and has no spin, and the other core electrons are frozen, so there are no multiplets, spin–orbit splittings, satellites or widths. The structures were relaxed beforehand in our DFT code's HSE06. The runs have the one k-point (¼, ¼, ¼). The electron leaves the cell, and the hole's periodic images are removed by this study's own solution of Komsa and Pasquarello's model, with the layers' calculated optical permittivities. That leaves a lone hole at its nearest interface, with the thick layer on each side going on for ever, and with any layer of under 8.5 Å between them as it is. No layer has free carriers. The defect has the lowest form that a search found near its site, from starts that were built by rule or proposed by learned potentials. It's named as it was built, and its bonds show what it became. Only a few of the added and near atoms have a hole. Most near ones were picked for a bond to an added atom or for the largest change of their potential in our DFT code, so they aren't typical. Each charge has the spin that a search for lower electronic states found in our DFT code, and keeps it with the hole. Of the charges that stayed at the defect, those given are up to three that HSE06 has lowest as the Fermi level crosses the gap of Al₀.₂₅Ga₀.₇₅N, with the one at its top, and the neutral one of a bare O vacancy. None under −4 was tried, and those over +4 only for some impurities and added protons. The defect's own images are removed by that model too, with static permittivities, and its cell is lined up with the clean stack at the far atoms. The PAW files are Al_GW, Ga_d, H, N and Si_GW. VASP's warning from BRMIX comes once, as a charged cell's run starts from neutral atoms' densities, and is harmless there. Where mixing didn't settle, a run went on by direct minimisation, and any error from FEXCP is that first try's.", "known_errors": "Against measurements, this study's HSE06 values (r²SCAN's at metals) were off on average by 0.32 eV (28.4%) in 55 shifts of atoms at interfaces or defects (with the right sign in 50 of the 51 of 0.3 eV or more), 0.33 eV (12.1%) in 16 shifts between layers (with the right sign in 16 of the 16 of 0.3 eV or more) and 0.42 eV (42% of a typical shift of 1 eV) in 38 lines counted from another element's or from a metal's Fermi level. Our marks are 25% with nine right signs in ten for each of the first two groups, and 0.5 eV for the third. By those, the first misses. Without GeO₂'s values, whose miss led us to change Ge's PAW file, the first group was 0.29 eV (26.6%) off, and the first misses. 49 more measured values have no calculated one. A measured peak's assignment to a bonding is itself often inferred, and some were measured on another shell, as Ga's and Ge's 3d. Of the shifts in the first two groups, Ga's 6 were 0.39 eV (55%) off, too small. As a test of the frozen core, HSE06's shifts between gas molecules were set against all-electron ΔSCF in PySCF: Ga 2p was, on average over 2 shifts, 0.08 eV (5%) too large; Al 2p was, on average over 2 shifts, 0.15 eV (12%) off; N 1s was, on average over 5 shifts, 0.07 eV (2%) off. In r²SCAN, a cell of twice the area moved six shifts in three clean stacks by up to 0.04 eV (4% of a shift of 1 eV), and a 4 × 4 mesh of k-points by up to 0.01. A shift between two layers includes this model's interface dipole. Its error can only be judged from the band offsets, which have the functional's own error too. In our DFT code's HSE06 its barrier for holes from Al₀.₂₅Ga₀.₇₅N into amorphous Si₃N₄, at its (0001) face, is 0.83 eV (19% of the latter layer's calculated gap) under one laboratory's measurement. Over this study's defects the size checks average 0.02, 0.03 and 0.07 eV at charges 0, ±1 and ±2 (about 9, 3 and 6% of the initial-state changes), though far-reaching forms have none. At ±3 and ±4, where few have one, the correction for the defect's images averages 0.4 eV (25%). No higher charge has one, so those are the least sure. ", "notes": ["No value is given where the hole pulls an empty level under the filled ones, and draws electrons into it, which sudden photoemission need not do. That is so in r²SCAN and PBEsol for Ga47 in charge +3.", "No value is given where the far atoms' levels don't move as a lone hole would move them, so that its images can't be removed. That is so in PBEsol for Al16 in charge +3."], "conventions": "A shift is positive where the binding energy is higher, and counts from a layer's mean line in the clean stack: Ga 2p, Al 2p and N 1s from that of the Al₀.₂₅Ga₀.₇₅N. A mean line is that of the layer's regular inner atoms, with their mean initial state and the mean screening of up to three of them. A shift's initial-state part is that of the core's Kohn–Sham level in the ground state, and its final-state part is the rest, which comes from how the hole is screened. Each binding energy is calculated as a difference from the same line in a gas, and put on an absolute scale by the measured Al 2p at 79.33 eV in Al(C₅H₇O₂)₃ (as given in Schaaf, Lawrence Berkeley Laboratory preprint LBL-4176, 1975, on an old scale that is probably about 0.2 eV low) and N 1s at 405.56 eV in NH₃ (as given in Huang, J. Chem. Theory Comput., 20, 7990, 2024). A shift uses no measured value. The valence edge of Al₀.₂₅Ga₀.₇₅N is its bulk's, at the layer's middle in the clean stack, in each functional's own bands, and a crystal's includes spin–orbit coupling. Its distance from this cell's last filled level is our DFT code's, with r²SCAN's for PBEsol. A measurement from the Fermi level is higher by that level's height over the edge. An IAO charge is an atom's charge in our DFT code's intrinsic atomic orbitals, in HSE06, without the hole. Atoms keep their numbers in the clean stack. A depth counts from the plane that divides two layers, which an interface's own atoms can lie on either side of. Interface 1 is the metal face, (0001), of Al₀.₂₅Ga₀.₇₅N under Si₃N₄. Interface 2 is the N face, (000-1), of Al₀.₂₅Ga₀.₇₅N under Si₃N₄. Added atoms follow the last. A change is an atom's binding energy with the defect, less its own in the clean stack. Places in Å count from the defect's centre, with z across the layers. In the model of the images the defect is three Gaussian charges of either sign, at that centre and 4 Å above and below it, which add up to its own and are fitted to the far atoms' levels. A size check is what a cell of twice the area, relaxed again, would add to a line's initial-state part, going by the potential at that atom in our DFT code's HSE06. The values don't include it.", "mean_lines_of_the_clean_stack": [{"line": "Al 2p", "layer": "Al₀.₂₅Ga₀.₇₅N", "inner_atoms": 12, "of_which_a_hole_counts_in_the_mean": 1, "shift_eV": "the zero", "Al 2p binding energy from the valence edge of Al₀.₂₅Ga₀.₇₅N, eV": {"HSE06": 71.43, "r²SCAN": 71.99, "PBEsol": 72.27}, "standard_deviation_of_their_initial_state_shifts_in_PBEsol_eV": 0.06, "slope_of_the_layer's_initial_state_shifts_along_z_in_PBEsol_eV_per_nm": -0.14, "part of the line that is screening by the other layers, in the continuum model, eV": 0.01}, {"line": "Ga 2p", "layer": "Al₀.₂₅Ga₀.₇₅N", "inner_atoms": 33, "of_which_a_hole_counts_in_the_mean": 1, "shift_eV": "the zero", "Ga 2p binding energy from the valence edge of Al₀.₂₅Ga₀.₇₅N, less that of gaseous GaCl₃ from the vacuum, eV": {"HSE06": -11.27, "r²SCAN": -10.68, "PBEsol": -10.37}, "standard_deviation_of_their_initial_state_shifts_in_PBEsol_eV": 0.07, "slope_of_the_layer's_initial_state_shifts_along_z_in_PBEsol_eV_per_nm": -0.14, "part of the line that is screening by the other layers, in the continuum model, eV": 0.01}, {"line": "N 1s", "layer": "Al₀.₂₅Ga₀.₇₅N", "inner_atoms": 45, "of_which_a_hole_counts_in_the_mean": 1, "shift_eV": "the zero", "N 1s binding energy from the valence edge of Al₀.₂₅Ga₀.₇₅N, eV": {"HSE06": 395.01, "r²SCAN": 395.48, "PBEsol": 395.91}, "standard_deviation_of_their_initial_state_shifts_in_PBEsol_eV": 0.23, "slope_of_the_layer's_initial_state_shifts_along_z_in_PBEsol_eV_per_nm": -0.14, "part of the line that is screening by the other layers, in the continuum model, eV": 0.01}, {"line": "N 1s", "layer": "amorphous Si₃N₄", "inner_atoms": 38, "of_which_a_hole_counts_in_the_mean": 3, "shift_eV": {"HSE06": 0.16, "r²SCAN": 0.19, "PBEsol": 0.14}, "N 1s binding energy from the valence edge of Al₀.₂₅Ga₀.₇₅N, eV": {"HSE06": 395.16, "r²SCAN": 395.67, "PBEsol": 396.05}, "standard_deviation_of_their_initial_state_shifts_in_PBEsol_eV": 0.32, "slope_of_the_layer's_initial_state_shifts_along_z_in_PBEsol_eV_per_nm": 0.28, "part of the line that is screening by the other layers, in the continuum model, eV": -0.02}], "the_same_atoms_in_the_clean_stack": [{"atom": "Ga47", "place": "4.0 Å into the Al₀.₂₅Ga₀.₇₅N from interface 2", "bonds_angstrom": {"N33": 1.934, "N31": 1.947, "N62": 1.955, "N43": 1.981}, "iao_charge": 0.85, "Ga 2p shift, eV": {"HSE06": 0.07, "r²SCAN": 0.06, "PBEsol": 0.06}, "parts_of_PBEsol's_shift_eV": {"initial_state": 0.04, "final_state": 0.02}}, {"atom": "Al16", "place": "1.4 Å into the Al₀.₂₅Ga₀.₇₅N from interface 2", "bonds_angstrom": {"N1": 1.808, "N31": 1.919, "N2": 1.947, "N9": 1.962}, "iao_charge": 1.05, "Al 2p shift, eV": {"HSE06": 0.0, "r²SCAN": -0.01, "PBEsol": -0.01}, "parts_of_PBEsol's_shift_eV": {"initial_state": -0.01, "final_state": 0.0}}, {"atom": "N9", "place": "0.5 Å into the Al₀.₂₅Ga₀.₇₅N from interface 2", "bonds_angstrom": {"Si221": 1.901, "Al16": 1.962, "Al30": 1.966, "Ga25": 2.095}, "iao_charge": -0.96, "N 1s shift, eV": {"HSE06": 0.53, "r²SCAN": 0.51, "PBEsol": 0.46}, "parts_of_PBEsol's_shift_eV": {"initial_state": 0.45, "final_state": 0.01}}], "with_the_defect": [{"net_spin_moment_mu_B": 0, "place": "3.3 Å into the Al₀.₂₅Ga₀.₇₅N from interface 2", "new_bonds_angstrom": {"N179–Si221": 2.02}, "broken_bonds_angstrom": {"N9–Si221": 3.69}, "atoms_with_a_hole": [{"atom": "Ga47", "which": "2.4 Å from the defect's centre", "place": "4.1 Å into the Al₀.₂₅Ga₀.₇₅N from interface 2", "bonds_angstrom": {"N33": 1.852, "N62": 1.862, "N43": 1.884}, "bond_angles_degrees": [117, 119, 119], "iao_charge": 0.89, "Ga 2p shift, eV": {"HSE06": 2.02}, "change_eV": {"HSE06": 1.94}, "size_check_eV": 0.01}, {"atom": "Al16", "which": "2.2 Å from the defect's centre", "place": "1.0 Å into the Al₀.₂₅Ga₀.₇₅N from interface 2", "bonds_angstrom": {"N9": 1.759, "N1": 1.776, "N2": 1.888}, "bond_angles_degrees": [116, 119, 123], "iao_charge": 1.07, "Al 2p shift, eV": {"HSE06": 1.33, "r²SCAN": 1.21}, "change_eV": {"HSE06": 1.33, "r²SCAN": 1.22}, "size_check_eV": 0.0}, {"atom": "N9", "which": "2.8 Å from the defect's centre", "place": "1.2 Å into the Al₀.₂₅Ga₀.₇₅N from interface 2", "bonds_angstrom": {"Al16": 1.759, "Al30": 1.827, "Ga25": 1.89}, "bond_angles_degrees": [116, 120, 124], "iao_charge": -1.03, "N 1s shift, eV": {"HSE06": 0.02, "r²SCAN": 0.01, "PBEsol": -0.05}, "parts_of_PBEsol's_shift_eV": {"initial_state": 0.04, "final_state": -0.09}, "change_eV": {"HSE06": -0.5, "r²SCAN": -0.5, "PBEsol": -0.51}, "parts_of_PBEsol's_change_eV": {"initial_state": -0.41, "final_state": -0.1}, "size_check_eV": 0.01}], "near_atoms_angstrom": {"Al16": [-0.02, -0.07, -2.24], "Ga46": [1.57, -1.57, 0.67], "Ga54": [-2.11, -0.62, 0.74], "Ga47": [0.5, 2.15, 0.85], "N1": [1.22, -1.25, -1.8], "N9": [-1.71, -0.52, -2.1], "N2": [0.34, 1.77, -2.5], "N33": [2.19, 2.26, 0.1], "N61": [1.32, -1.31, 2.56], "N69": [-1.76, -0.54, 2.61], "N43": [-0.91, 3.08, 0.03], "N62": [0.4, 1.78, 2.68], "N40": [-3.14, 0.8, 0.08], "N45": [-2.21, -2.39, 0.12], "Ga76": [0.01, -0.05, 3.28], "N32": [3.23, -0.83, 0.15], "N37": [0.93, -3.28, 0.13]}, "PBEsol's initial-state changes of the near atoms' lines, with no hole, eV": {"Al16 2p": 1.25, "Ga46 2p": 1.72, "Ga54 2p": 1.76, "Ga47 2p": 1.97, "N1 1s": 1.96, "N9 1s": -0.41, "N2 1s": 1.2, "N33 1s": 1.44, "N61 1s": 1.29, "N69 1s": 1.2, "N43 1s": 1.31, "N62 1s": 1.36, "N40 1s": 0.81, "N45 1s": 0.86, "Ga76 2p": 1.09, "N32 1s": 1.04, "N37 1s": 1.03}}, {"net_spin_moment_mu_B": 0, "Fermi levels at which our DFT code's HSE06 has it lowest of the charges that stayed at the defect, in eV over the valence edge of Al₀.₂₅Ga₀.₇₅N where that layer comes nearest, in a gap of 3.72 eV": [0.89, 2.91], "place": "3.3 Å into the Al₀.₂₅Ga₀.₇₅N from interface 2", "atoms_with_a_hole": [{"atom": "Ga47", "which": "1.9 Å from the defect's centre", "place": "4.0 Å into the Al₀.₂₅Ga₀.₇₅N from interface 2", "bonds_angstrom": {"N33": 1.936, "N62": 1.939, "N43": 1.982}, "bond_angles_degrees": [107, 108, 109], "iao_charge": 0.64, "Ga 2p shift, eV": {"HSE06": 0.53, "r²SCAN": 0.47, "PBEsol": 0.45}, "parts_of_PBEsol's_shift_eV": {"initial_state": 0.87, "final_state": -0.42}, "change_eV": {"HSE06": 0.46, "r²SCAN": 0.41, "PBEsol": 0.39}, "parts_of_PBEsol's_change_eV": {"initial_state": 0.83, "final_state": -0.44}, "size_check_eV": 0.0}, {"atom": "Al16", "which": "2.2 Å from the defect's centre", "place": "1.1 Å into the Al₀.₂₅Ga₀.₇₅N from interface 2", "bonds_angstrom": {"N1": 1.757, "N9": 1.88, "N2": 1.888}, "bond_angles_degrees": [112, 117, 125], "iao_charge": 1.02, "Al 2p shift, eV": {"HSE06": 1.02, "r²SCAN": 0.92, "PBEsol": 0.89}, "parts_of_PBEsol's_shift_eV": {"initial_state": 1.12, "final_state": -0.23}, "change_eV": {"HSE06": 1.02, "r²SCAN": 0.93, "PBEsol": 0.9}, "parts_of_PBEsol's_change_eV": {"initial_state": 1.13, "final_state": -0.23}, "size_check_eV": -0.01}, {"atom": "N9", "which": "3.3 Å from the defect's centre", "place": "0.4 Å into the Al₀.₂₅Ga₀.₇₅N from interface 2", "bonds_angstrom": {"Al16": 1.88, "Si221": 1.925, "Al30": 1.974, "Ga25": 2.121}, "iao_charge": -0.97, "N 1s shift, eV": {"HSE06": 1.05, "r²SCAN": 1.01, "PBEsol": 0.93}, "parts_of_PBEsol's_shift_eV": {"initial_state": 0.98, "final_state": -0.05}, "change_eV": {"HSE06": 0.52, "r²SCAN": 0.5, "PBEsol": 0.47}, "parts_of_PBEsol's_change_eV": {"initial_state": 0.53, "final_state": -0.06}, "size_check_eV": -0.01}], "near_atoms_angstrom": {"Ga54": [-1.63, -0.47, 0.67], "Ga47": [0.42, 1.73, 0.72], "Ga46": [1.39, -1.37, 0.69], "Al16": [0.04, -0.07, -2.2], "N1": [1.27, -1.32, -2.15], "N2": [0.37, 1.77, -2.45], "N40": [-3.0, 0.75, -0.03], "N45": [-2.11, -2.25, -0.04], "N33": [2.19, 2.26, 0.13], "N69": [-1.71, -0.53, 2.62], "N43": [-0.86, 3.07, 0.03], "N62": [0.42, 1.77, 2.66], "N61": [1.35, -1.3, 2.63], "N32": [3.15, -0.81, 0.13], "N37": [0.96, -3.17, 0.09], "Ga76": [0.04, -0.03, 3.32], "N9": [-1.65, -0.56, -2.85]}, "PBEsol's initial-state changes of the near atoms' lines, with no hole, eV": {"Ga54 2p": 0.84, "Ga47 2p": 0.83, "Ga46 2p": 0.91, "Al16 2p": 1.13, "N1 1s": 0.85, "N2 1s": 0.6, "N40 1s": 0.45, "N45 1s": 0.48, "N33 1s": 0.53, "N69 1s": 0.37, "N43 1s": 0.44, "N62 1s": 0.41, "N61 1s": 0.48, "N32 1s": 0.51, "N37 1s": 0.49, "Ga76 2p": 0.31, "N9 1s": 0.53}}, {"net_spin_moment_mu_B": 0, "Fermi levels at which our DFT code's HSE06 has it lowest of the charges that stayed at the defect, in eV over the valence edge of Al₀.₂₅Ga₀.₇₅N where that layer comes nearest, in a gap of 3.72 eV": [2.92, 3.72], "place": "3.3 Å into the Al₀.₂₅Ga₀.₇₅N from interface 2", "new_bonds_angstrom": {"N9–Ga54": 2.2, "Al16–Si221": 2.55}, "broken_bonds_angstrom": {"N9–Si221": 3.16}, "atoms_with_a_hole": [{"atom": "Ga47", "which": "1.8 Å from the defect's centre", "place": "4.0 Å into the Al₀.₂₅Ga₀.₇₅N from interface 2", "bonds_angstrom": {"N33": 1.953, "N62": 1.971, "N43": 2.019}, "bond_angles_degrees": [103, 106, 106], "iao_charge": 0.6, "Ga 2p shift, eV": {"HSE06": -0.4, "r²SCAN": -0.45, "PBEsol": -0.43}, "parts_of_PBEsol's_shift_eV": {"initial_state": 0.01, "final_state": -0.44}, "change_eV": {"HSE06": -0.47, "r²SCAN": -0.51, "PBEsol": -0.49}, "parts_of_PBEsol's_change_eV": {"initial_state": -0.03, "final_state": -0.46}, "size_check_eV": 0.0}, {"atom": "Al16", "which": "2.7 Å from the defect's centre", "place": "0.6 Å into the Al₀.₂₅Ga₀.₇₅N from interface 2", "bonds_angstrom": {"N1": 1.802, "N9": 1.834, "N2": 2.055, "Si221": 2.553}, "iao_charge": 0.81, "Al 2p shift, eV": {"HSE06": -1.03, "r²SCAN": -1.05, "PBEsol": -0.95}, "parts_of_PBEsol's_shift_eV": {"initial_state": -0.73, "final_state": -0.22}, "change_eV": {"HSE06": -1.02, "r²SCAN": -1.04, "PBEsol": -0.94}, "parts_of_PBEsol's_change_eV": {"initial_state": -0.73, "final_state": -0.21}, "size_check_eV": -0.02}, {"atom": "N9", "which": "2.5 Å from the defect's centre", "place": "1.5 Å into the Al₀.₂₅Ga₀.₇₅N from interface 2", "bonds_angstrom": {"Al16": 1.834, "Al30": 1.836, "Ga25": 1.91, "Ga54": 2.202}, "iao_charge": -1.02, "N 1s shift, eV": {"HSE06": -1.46, "r²SCAN": -1.42, "PBEsol": -1.35}, "parts_of_PBEsol's_shift_eV": {"initial_state": -1.3, "final_state": -0.05}, "change_eV": {"HSE06": -1.98, "r²SCAN": -1.93, "PBEsol": -1.81}, "parts_of_PBEsol's_change_eV": {"initial_state": -1.75, "final_state": -0.06}, "size_check_eV": -0.03}], "near_atoms_angstrom": {"Ga47": [0.39, 1.58, 0.73], "Ga54": [-1.74, -0.52, 0.47], "Ga46": [1.24, -1.27, 0.67], "N9": [-1.72, -0.54, -1.73], "Al16": [-0.16, -0.3, -2.66], "N1": [1.22, -1.37, -2.21], "N2": [0.34, 1.69, -2.52], "N33": [2.13, 2.23, 0.14], "N43": [-0.9, 2.98, 0.05], "N69": [-1.76, -0.55, 2.59], "N32": [3.07, -0.83, 0.13], "N62": [0.38, 1.75, 2.69], "N61": [1.31, -1.33, 2.66], "N40": [-3.17, 0.8, 0.15], "N37": [0.89, -3.16, 0.13], "Ga76": [-0.02, -0.06, 3.3], "N45": [-2.24, -2.44, 0.2]}, "PBEsol's initial-state changes of the near atoms' lines, with no hole, eV": {"Ga47 2p": -0.03, "Ga54 2p": -0.17, "Ga46 2p": 0.02, "N9 1s": -1.75, "Al16 2p": -0.73, "N1 1s": -0.19, "N2 1s": -0.39, "N33 1s": -0.22, "N43 1s": -0.19, "N69 1s": -0.47, "N32 1s": -0.21, "N62 1s": -0.34, "N61 1s": -0.3, "N40 1s": -0.82, "N37 1s": -0.21, "Ga76 2p": -0.38, "N45 1s": -0.82}}], "agreement_of_the_functionals_on_the_changes": {"margin": 0.1, "all methods": {"on_each_atom's_sign": {"agree": 8, "disagree": 0}, "on_each_pair's_order": {"agree": 26, "disagree": 0, "too_close_to_tell": 2}}, "r²SCAN against HSE06": {"on_each_atom's_sign": {"agree": 8, "disagree": 0}, "on_each_pair's_order": {"agree": 26, "disagree": 0, "too_close_to_tell": 2}, "mean_difference": -0.035, "mean_absolute_difference_as_percent_of_the_mean_size": 5.2, "mean_absolute_difference_in_changes_between_atoms_as_percent_of_their_mean_size": 4.5}, "PBEsol against HSE06": {"on_each_atom's_sign": {"agree": 7, "disagree": 0}, "on_each_pair's_order": {"agree": 19, "disagree": 0, "too_close_to_tell": 2}, "mean_difference": -0.00286, "mean_absolute_difference_as_percent_of_the_mean_size": 8.7, "mean_absolute_difference_in_changes_between_atoms_as_percent_of_their_mean_size": 9.3}}, "median minutes for one hole on 32 CPUs, with each functional starting from the last one's orbitals": {"PBEsol": 4.7, "r²SCAN": 5.7, "HSE06": 43.9}, "run_times": ["single points of the ground state in VASP, in PBEsol, then r²SCAN, then HSE06, 4 runs (291 to 292 atoms): 3,664 to 5,774 s each on 32 vCPUs (AMD EPYC).", "single points with a core hole in VASP, in PBEsol, then r²SCAN, then HSE06, 18 runs (291 to 292 atoms): 2,336 to 5,258 s each on 32 vCPUs (AMD EPYC, Intel Xeon).", "single points with a core hole in VASP, in PBEsol, then r²SCAN, 2 runs (291 atoms): 785 to 2,040 s each on 32 vCPUs (AMD EPYC)."]}